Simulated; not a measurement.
{"material": "amorphous SiO₂/largely crystalline HfO₂ with an oxide layer of Ce, at 10.9×10¹⁴ cations/cm²", "family": "thinner and thicker dipole layers between amorphous silica and largely crystalline hafnia", "design": {"dopant": "Ce", "codopant": null, "share": 50, "cations": 12}, "added_cations_1e14_per_cm2": {"Ce": 10.88}, "method": "Learned potentials made this structure. NEP89 quenched the two films, and PET-MAD relaxed them, and then, with every mass set to 25 u, melted the middle of the stack at 5000 K, held it at 3200 K for 4.5 ps, cooled it to 1400 K in 9 ps and then to 100 K, and relaxed it. r²SCAN at 500 eV (PAW, Γ point, dipole correction) then relaxed it for up to 12 steps, towards 0.12 eV/Å. Atoms tagged 0 stayed where the potentials put them, and those tagged 2 moved as one body. The undoped stacks' and crystalline oxides' values were calculated beforehand in the DFT code, with the same PAW files. A threshold shift is the vacuum step of a blank, which is the same stack with a layer of HfO₂, less this stack's. The blank's layer has as many cations as this one. What HSE06 adds to the blank is taken from a blank with eight. No cell was tested for whether bonds still join the silica to the hafnia.", "check_against_measurements": "At this dose the method failed its check. With La, Al and Y, mean shifts from the blank were 0.37 V off, where predicting no shift gives 0.29, though the three came out in the measured order. From the stack with no layer, which wasn't the check's zero, they were 0.20 V off. The measured values were interpolated or scaled from other doses, and the other elements and quantities are unchecked at this one. No measured shift was compared for Ce.", "limits": "There is no silicon channel, gate metal or fixed charge, and the layer was put at the interface by hand. The potentials have no explicit long-range electrostatics. PET-MAD's energies favour large dipoles more than r²SCAN's do, so it probably exaggerates differences between layers. The slab's free faces can set its gap. The melt's height is fixed by an assumed volume for each oxide, which the added thickness mostly repeats.", "note": "This is one small glass. Its step scatters from glass to glass by 0.6 to 1.2 V, depending on the layer, so only the mean of many is a prediction. A state's shares are as the DFT code divides it among the atoms, and another division would give other shares.", "zero_of_the_shifts": "The blank only adds HfO₂ to HfO₂, which should shift nothing, yet its vacuum step lies 0.41 ± 0.05 V from that of the stack with no layer, for an unknown cause. So the zero of these shifts is unsure by about that much, and those from the blank were mostly more negative than the measured ones.", "threshold_shift_of_all_cells_V": {"mean": -0.742, "standard_error": 0.063, "cells": 125, "mean_from_the_stack_with_no_layer": -0.341}, "r2SCAN": {"vacuum_step_hafnia_less_silica_eV": -0.769, "slab_gap_eV": 1.743, "highest_filled_state_shares": {"O": 0.93, "Si": 0.0, "Hf": 0.04, "Ce": 0.03}, "lowest_empty_state_shares": {"O": 0.03, "Si": 0.0, "Hf": 0.0, "Ce": 0.96}, "threshold_shift_V": -1.024, "largest_force_left_eV_per_angstrom": 0.171, "dopants": {"Ce": {"effective_coordination_number": 5.25, "oxygen_bond_angstrom": 2.234, "share_of_its_oxygens_on_Si": 0.3, "share_of_its_oxygens_on_Hf": 0.42}}, "Si_O_Si_bridges": 43, "oxygens_on_one_Si": 11, "O_O_bonds": 0}, "structure_from_the_learned_potentials": {"cell_angstrom": [10.5, 10.5, 31.0], "elements": "O O O O O O Si Si Si O O O Si O Si Si Si Si O O O O O Si O O O Si O O Si O O O Si O O O Si O O Si O O O O O Si Si O Si O O O O O Si O O Si O Si O Si Si Si O O Si O O O O Hf Hf O Hf Hf O O Hf O O O Hf O O O O O O O Hf O Hf O O O O O Hf Hf O O O Hf Hf Hf O Hf O Hf O O O Hf O Hf O O O O O Hf O O O O O Hf O O Hf O Hf O O O Hf O O Hf Hf O Ce O O Ce O Ce O O O O O O Ce Ce O Ce O Ce O O Ce O Ce O O O O O Ce Ce Ce O O O O O", "tags": "110011000000110100011000011101011011011011000001000010111000010101010111122221121222212121222121212221222112111121121212212111122212111111112212111111111111111111111111111111111111", "positions_angstrom": [[2.234, 9.06, 12.521], [0.595, 3.779, 10.67], [2.245, 6.961, 6.052], [9.739, 0.756, 5.265], [3.281, 0.136, 10.771], [7.883, 10.197, 9.208], [4.377, 3.445, 6.833], [8.325, 4.834, 6.613], [2.793, 5.748, 6.98], [3.972, 4.904, 6.201], [1.731, 2.239, 8.903], [9.006, 8.667, 5.593], [6.071, 1.007, 11.737], [2.625, 9.399, 15.102], [6.05, 4.673, 8.841], [8.598, 0.578, 10.378], [5.438, 9.182, 6.669], [8.047, 7.608, 6.39], [8.058, 1.578, 7.036], [1.406, 5.251, 12.803], [2.879, 5.395, 10.64], [2.16, 9.079, 7.802], [0.265, 2.458, 6.842], [9.608, 6.411, 8.624], [4.755, 3.789, 8.393], [7.231, 6.557, 14.4], [0.556, 0.005, 13.992], [2.446, 9.253, 10.881], [3.973, 8.956, 5.994], [10.204, 8.764, 19.396], [6.451, 1.424, 6.913], [9.021, 5.568, 12.786], [4.764, 1.941, 11.654], [10.213, 9.863, 7.472], [9.287, 6.886, 11.748], [9.712, 1.702, 9.865], [1.187, 9.284, 5.394], [5.307, 5.93, 9.734], [3.08, 1.5, 11.788], [9.506, 5.06, 7.726], [9.473, 6.14, 10.238], [1.855, 4.457, 11.528], [5.422, 9.258, 8.312], [1.712, 4.614, 7.452], [3.032, 2.526, 6.719], [6.487, 8.022, 6.263], [5.645, 2.652, 6.201], [3.755, 6.509, 9.825], [9.346, 2.083, 6.175], [3.34, 6.514, 8.292], [2.411, 8.58, 6.266], [6.914, 4.845, 7.46], [9.096, 10.256, 11.619], [8.411, 7.38, 7.999], [1.028, 9.335, 9.982], [3.07, 6.299, 14.768], [0.747, 2.184, 10.193], [0.404, 7.352, 8.395], [8.251, 6.157, 5.676], [1.647, 2.975, 7.474], [6.047, 0.08, 6.11], [2.119, 10.18, 13.791], [5.942, 1.275, 8.446], [8.647, 5.784, 14.44], [10.173, 9.781, 5.851], [6.235, 10.331, 9.206], [8.738, 3.546, 5.692], [3.395, 7.97, 10.436], [0.667, 8.96, 8.416], [5.84, 10.158, 10.786], [5.37, 10.07, 17.624], [1.38, 1.404, 11.407], [3.927, 7.441, 17.138], [1.886, 4.394, 24.203], [8.883, 4.388, 24.209], [0.134, 0.253, 23.911], [0.14, 6.978, 25.304], [7.062, 3.362, 21.419], [3.743, 3.436, 19.998], [7.138, 5.504, 23.924], [7.215, 7.416, 21.706], [7.138, 0.254, 23.918], [5.389, 5.834, 25.735], [0.119, 2.975, 23.72], [3.636, 1.725, 25.304], [0.412, 1.25, 18.007], [1.884, 0.585, 25.721], [5.673, 4.493, 17.192], [5.383, 3.022, 25.688], [10.43, 3.451, 20.091], [1.895, 8.278, 25.667], [3.654, 8.227, 23.716], [0.131, 1.726, 25.303], [0.472, 6.225, 19.27], [3.644, 6.98, 25.303], [6.187, 1.698, 16.43], [8.89, 8.275, 25.681], [8.969, 4.095, 22.061], [1.89, 5.838, 25.727], [1.878, 3.025, 25.67], [5.39, 9.64, 24.199], [9.505, 5.354, 20.347], [8.886, 0.58, 25.729], [3.639, 0.254, 23.909], [5.394, 8.276, 25.679], [7.028, 0.074, 21.081], [6.504, 5.516, 18.649], [5.389, 4.389, 24.212], [8.895, 9.35, 17.223], [3.594, 2.464, 21.696], [1.837, 1.764, 21.252], [9.536, 0.083, 18.753], [5.381, 0.58, 25.727], [9.355, 7.054, 21.468], [2.408, 4.251, 22.091], [7.134, 1.726, 25.311], [5.59, 8.648, 15.029], [8.885, 9.639, 24.202], [8.384, 1.073, 15.293], [8.893, 5.832, 25.733], [3.644, 2.976, 23.723], [8.637, 9.487, 22.138], [3.642, 5.502, 23.919], [9.187, 0.302, 13.579], [5.335, 9.701, 22.061], [3.452, 1.366, 18.041], [7.604, 0.625, 19.181], [8.877, 3.023, 25.687], [7.132, 2.973, 23.726], [1.888, 9.644, 24.196], [6.86, 3.493, 19.417], [0.136, 5.501, 23.918], [3.659, 8.566, 21.391], [9.862, 6.563, 15.194], [10.446, 8.879, 21.384], [1.865, 9.36, 22.052], [7.026, 8.661, 20.285], [5.154, 7.012, 21.852], [3.95, 5.446, 21.283], [9.021, 2.309, 12.952], [0.134, 8.225, 23.718], [7.142, 6.98, 25.31], [10.297, 2.233, 21.638], [7.144, 8.224, 23.721], [1.442, 7.074, 14.093], [5.293, 4.102, 22.15], [6.699, 6.977, 17.233], [4.86, 4.613, 12.548], [10.229, 0.384, 20.705], [7.013, 9.888, 16.185], [5.607, 1.68, 21.055], [7.107, 4.14, 9.913], [4.64, 5.886, 19.449], [6.817, 3.699, 12.635], [5.165, 4.201, 14.503], [8.259, 1.701, 21.617], [2.526, 6.528, 18.553], [7.108, 2.749, 14.738], [2.144, 4.49, 17.858], [6.468, 8.348, 13.072], [0.034, 7.618, 12.387], [9.754, 7.298, 17.535], [8.121, 9.19, 14.243], [5.07, 6.638, 12.769], [5.286, 6.303, 15.759], [3.306, 8.912, 19.438], [1.799, 2.708, 18.776], [8.602, 5.653, 18.582], [8.426, 4.35, 15.135], [6.55, 0.62, 13.206], [1.229, 7.718, 17.119], [2.873, 3.235, 11.9], [3.394, 9.568, 17.299], [5.493, 2.068, 18.374], [8.548, 3.647, 11.442], [3.026, 0.94, 13.332], [7.293, 5.568, 20.796], [7.879, 7.644, 11.654], [7.37, 1.609, 10.869], [2.593, 6.872, 21.02]]}, "structure_after_r2SCAN": {"cell_angstrom": [10.5, 10.5, 31.0], "elements": "O O O O O O Si Si Si O O O Si O Si Si Si Si O O O O O Si O O O Si O O Si O O O Si O O O Si O O Si O O O O O Si Si O Si O O O O O Si O O Si O Si O Si Si Si O O Si O O O O Hf Hf O Hf Hf O O Hf O O O Hf O O O O O O O Hf O Hf O O O O O Hf Hf O O O Hf Hf Hf O Hf O Hf O O O Hf O Hf O O O O O Hf O O O O O Hf O O Hf O Hf O O O Hf O O Hf Hf O Ce O O Ce O Ce O O O O O O Ce Ce O Ce O Ce O O Ce O Ce O O O O O Ce Ce Ce O O O O O", "tags": "110011000000110100011000011101011011011011000001000010111000010101010111122221121222212121222121212221222112111121121212212111122212111111112212111111111111111111111111111111111111", "positions_angstrom": [[2.139, 9.074, 12.443], [0.623, 3.768, 10.645], [2.245, 6.961, 6.052], [9.739, 0.756, 5.265], [3.293, 0.156, 10.746], [7.892, 10.179, 9.174], [4.377, 3.445, 6.833], [8.325, 4.834, 6.613], [2.793, 5.748, 6.98], [3.972, 4.904, 6.201], [1.731, 2.239, 8.903], [9.006, 8.667, 5.593], [6.118, 1.037, 11.692], [2.491, 9.281, 14.981], [6.05, 4.673, 8.841], [8.624, 0.539, 10.354], [5.438, 9.182, 6.669], [8.047, 7.608, 6.39], [8.058, 1.578, 7.036], [1.236, 5.195, 12.792], [2.871, 5.432, 10.679], [2.16, 9.079, 7.802], [0.265, 2.458, 6.842], [9.608, 6.411, 8.624], [4.755, 3.789, 8.393], [7.124, 6.523, 14.16], [0.491, 0.032, 13.95], [2.424, 9.292, 10.839], [3.973, 8.956, 5.994], [10.241, 8.189, 19.024], [6.451, 1.424, 6.913], [8.899, 5.522, 12.633], [4.784, 1.937, 11.632], [10.213, 9.863, 7.472], [9.213, 6.871, 11.662], [9.744, 1.663, 9.846], [1.187, 9.284, 5.394], [5.282, 5.948, 9.709], [3.09, 1.508, 11.785], [9.506, 5.06, 7.726], [9.474, 6.083, 10.201], [1.85, 4.459, 11.557], [5.422, 9.258, 8.312], [1.712, 4.614, 7.452], [3.032, 2.526, 6.719], [6.487, 8.022, 6.263], [5.645, 2.652, 6.201], [3.73, 6.539, 9.83], [9.346, 2.083, 6.175], [3.34, 6.514, 8.292], [2.411, 8.58, 6.266], [6.914, 4.845, 7.46], [9.064, 10.209, 11.606], [8.411, 7.38, 7.999], [1.003, 9.384, 9.959], [3.076, 6.311, 14.498], [0.765, 2.174, 10.192], [0.404, 7.352, 8.395], [8.251, 6.157, 5.676], [1.647, 2.975, 7.474], [6.047, 0.08, 6.11], [2.036, 10.16, 13.716], [5.942, 1.275, 8.446], [8.47, 5.653, 14.255], [10.173, 9.781, 5.851], [6.248, 10.326, 9.192], [8.738, 3.546, 5.692], [3.369, 8.012, 10.394], [0.667, 8.96, 8.416], [5.852, 10.169, 10.771], [5.326, 9.89, 17.745], [1.401, 1.408, 11.41], [3.882, 7.195, 16.894], [1.765, 3.804, 23.798], [8.762, 3.798, 23.804], [0.013, -0.337, 23.507], [0.018, 6.388, 24.9], [6.962, 2.758, 21.064], [3.635, 2.849, 19.569], [7.016, 4.914, 23.52], [7.113, 6.89, 21.284], [7.016, -0.336, 23.513], [5.267, 5.244, 25.331], [-0.003, 2.385, 23.316], [3.514, 1.135, 24.899], [0.425, 0.743, 17.632], [1.763, -0.005, 25.316], [5.837, 3.719, 16.792], [5.262, 2.432, 25.284], [10.312, 2.851, 19.714], [1.773, 7.688, 25.263], [3.532, 7.637, 23.311], [0.009, 1.136, 24.898], [0.381, 5.598, 18.892], [3.523, 6.39, 24.899], [5.752, 1.166, 16.006], [8.769, 7.685, 25.276], [8.855, 3.508, 21.67], [1.769, 5.248, 25.322], [1.757, 2.435, 25.266], [5.268, 9.05, 23.795], [9.394, 4.756, 19.969], [8.765, -0.01, 25.324], [3.518, -0.336, 23.505], [5.273, 7.686, 25.274], [6.937, -0.51, 20.562], [6.47, 4.927, 18.249], [5.268, 3.799, 23.807], [8.899, 8.873, 16.878], [3.455, 1.9, 21.305], [1.705, 1.191, 20.953], [9.605, -0.455, 18.405], [5.26, -0.01, 25.322], [9.254, 6.476, 21.049], [2.33, 3.686, 21.647], [7.012, 1.136, 24.906], [5.51, 8.563, 14.939], [8.764, 9.049, 23.797], [8.244, 1.027, 15.3], [8.771, 5.242, 25.328], [3.522, 2.386, 23.318], [8.478, 8.873, 21.708], [3.52, 4.912, 23.514], [9.098, 0.309, 13.584], [5.274, 9.089, 21.634], [3.237, 1.005, 17.605], [7.694, 0.08, 18.723], [8.756, 2.433, 25.282], [7.01, 2.383, 23.321], [1.766, 9.054, 23.791], [6.831, 2.912, 19.079], [0.014, 4.911, 23.514], [3.563, 7.979, 21.05], [9.703, 6.394, 14.993], [10.346, 8.289, 21.021], [1.755, 8.753, 21.683], [6.955, 8.065, 19.793], [5.056, 6.424, 21.405], [3.889, 4.856, 20.797], [9.228, 2.22, 12.784], [0.012, 7.635, 23.314], [7.02, 6.39, 24.906], [10.186, 1.636, 21.27], [7.022, 7.634, 23.316], [1.306, 7.048, 14.081], [5.174, 3.515, 21.738], [6.643, 6.444, 16.951], [5.072, 4.559, 12.13], [10.155, -0.215, 20.374], [6.984, 9.745, 16.12], [5.5, 1.102, 20.6], [6.96, 4.138, 10.025], [4.554, 5.254, 18.941], [6.86, 3.466, 12.62], [5.04, 4.234, 14.177], [8.142, 1.088, 21.223], [2.418, 6.14, 18.168], [6.726, 2.698, 14.845], [2.218, 4.101, 17.38], [6.413, 8.384, 12.899], [-0.066, 7.604, 12.332], [9.584, 6.792, 17.256], [8.047, 9.131, 14.109], [5.077, 6.585, 12.554], [5.148, 6.221, 15.369], [3.13, 8.453, 19.145], [1.619, 2.384, 18.302], [8.54, 5.021, 18.188], [8.229, 4.24, 14.957], [6.604, 0.602, 13.137], [1.105, 7.16, 16.66], [2.91, 3.253, 11.884], [3.392, 9.304, 17.099], [5.258, 1.689, 18.099], [8.628, 3.574, 11.441], [3.015, 0.9, 13.32], [7.194, 5.023, 20.381], [7.814, 7.625, 11.483], [7.403, 1.597, 10.797], [2.534, 6.286, 20.554]]}, "run_times": ["melt and quench of 2 cells with the learned potential PET-MAD, 64 runs (180 atoms): 2,544 to 5,465 s each on 4 vCPUs (AMD EPYC, Intel Xeon).", "r²SCAN relaxation, 127 runs (180 atoms): 558 to 12,392 s each on 16 vCPUs (AMD EPYC, Intel Xeon).", "HSE06 single point, 4 runs (180 atoms): 775 to 987 s each on 16 vCPUs (AMD EPYC, Intel Xeon)."]}